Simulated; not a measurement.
{"formula": "Zr4ZnO2", "space_group": "Cmcm", "property": "orbital make-up of the electronic states", "method": {"name": "r²SCAN, with Löwdin's projections of the states", "program": "our DFT code", "known_error": "In our tests on 61 crystals, our DFT code and VASP agreed within 0.05 eV on a centre and 1 point on a share nine times in ten, but another choice of orbitals often changes a share by 10 to 60% of itself, and typically moves a centre by 0.1 eV, or by 0.3 for an early metal's d and 0.7 for a metal's p."}, "notes": ["Our DFT code projects the states on free atoms' orbitals, made orthogonal by Löwdin's method, and our own script averages over energy, so counts and shares are approximate.", "A shell's centre is the mean energy of the middle 80% of its filled states, over all its element's atoms, and its marks are the means around their 10% and 90% points. Its count includes its share of the bonds, so a formally empty shell has one too.", "What a shell has below the lowest energy that is counted, as in the 2s bands of N, O and F, is left out, so its count can be short.", "In our tests against measurement (in arXiv:1505.05245 and arXiv:2007.11150), r²SCAN put the d states of Zn and Cd 1.6 to 3.2 eV too high.", "Energies are from the Fermi level, and states are counted down to −12 eV, or −17 for Zn 3d. A shell may have gaps between its marks, so its centre is a mean and needn't be a level. Weight in a distant band can pull a mark far out, and the centre too.", "Densities of states are of both spins, and are converged to about 5%, except beside narrow peaks and in dips. Those at the Fermi level are averaged over about 0.1 eV, so beside a steep edge they take in its tail.", "The rest of the states lies in shells that aren't named, such as most elements' outer s, or in no orbital, as between the atoms. Most metals' empty p shells aren't projected on, so their neighbours' counts and shares take in part of that weight."], "structure": {"cell": {"a": 3.479, "b": 11.048, "c": 11.258}, "sites": [["Zr", "4a", 0, 0, 0], ["Zr", "4c", 0, 0.4286, 0.25], ["Zr", "8f", 0, 0.2581, 0.6059], ["Zn", "4c", 0, 0.1146, 0.25], ["O", "8f", 0, 0.3752, 0.062]], "relaxed_in": "r²SCAN", "starting_structure": "a calculated one from the Alexandria database"}, "values": {"filled_shells": {"Zr 4d": {"electrons_per_atom": 3.0, "centre_eV": -2.47, "lower_mark_eV": -7.4, "upper_mark_eV": -0.5}, "Zn 3d": {"electrons_per_atom": 9.9, "centre_eV": -7.59, "lower_mark_eV": -7.8, "upper_mark_eV": -7.4}, "O 2p": {"electrons_per_atom": 4.8, "centre_eV": -7.25, "lower_mark_eV": -8.0, "upper_mark_eV": -6.1}}, "states_at_the_fermi_level_per_eV_per_atom": 0.4, "mean_states_per_eV_per_atom_in_ranges_from_the_fermi_level": {"−1.5 to 0 eV": 0.49, "−0.3 to 0 eV": 0.41, "0 to 0.3 eV": 0.46, "0 to 1.5 eV": 0.61}, "shares_at_the_fermi_level_percent": {"Zr 4d": 87, "O 2p": 4, "Zn 3d": 1, "the rest": 9}, "states_at_the_fermi_level_per_eV_per_atom_of_its_element": {"Zr 4d": 0.6, "Zn 3d": 0.021, "O 2p": 0.055}}, "ground_state": {"method": "r²SCAN", "program": "our DFT code", "energy_above_hull_meV_per_atom": 83, "magnetic_order": "none"}, "notes_on_the_results": {"notes": ["Within 1.5 eV of the Fermi level the density of states, per eV and atom and averaged over about 0.1 eV, is highest (0.97) at −1.20 eV. It stays above half of that from −2.78 to −1.02 eV, which reaches beyond those 1.5 eV. Within 1.5 eV of the Fermi level it is lowest (0.32) at −0.85 eV."]}, "run_times": {"this_property": ["Our DFT code, r²SCAN single point with density of states (14 atoms, 484 k-points, 2,400-point k-mesh for the density of states): 54 s on 16 vCPUs (AMD EPYC)."]}}